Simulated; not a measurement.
{"formula": "CaHfAu2", "space_group": "P4/mmm", "property": "orbital make-up of the electronic states", "method": {"name": "r²SCAN, with Löwdin's projections of the states", "program": "our DFT code", "known_error": "In our tests on 61 crystals, our DFT code and VASP agreed within 0.05 eV on a centre and 1 point on a share nine times in ten, but another choice of orbitals often changes a share by 10 to 60% of itself, and typically moves a centre by 0.1 eV, or by 0.3 for an early metal's d and 0.7 for a metal's p."}, "notes": ["Our DFT code projects the states on free atoms' orbitals, made orthogonal by Löwdin's method, and our own script averages over energy, so counts and shares are approximate.", "A shell's centre is the mean energy of the middle 80% of its filled states, over all its element's atoms, and its marks are the means around their 10% and 90% points. Its count includes its share of the bonds, so a formally empty shell has one too.", "Energies are from the Fermi level, and states are counted down to −12 eV, or −17 for Hf 5d. A shell may have gaps between its marks, so its centre is a mean and needn't be a level. Weight in a distant band can pull a mark far out, and the centre too.", "Densities of states are of both spins, and are converged to about 5%, except beside narrow peaks and in dips. Those at the Fermi level are averaged over about 0.1 eV, so beside a steep edge they take in its tail.", "The rest of the states lies in shells that aren't named, such as most elements' outer s, or in no orbital, as between the atoms. Most metals' empty p shells aren't projected on, so their neighbours' counts and shares take in part of that weight.", "The empty d shell of Ca is projected on for the shares, and not for the counts.", "The d shell of Ca is wide enough to take in part of the neighbours' states, so its weight at the Fermi level can be too high.", "These states are calculated without spin–orbit coupling, which would split Au 5d and Hf 5d."], "values": {"filled_shells": {"Hf 5d": {"electrons_per_atom": 3.2, "centre_eV": -3.11, "lower_mark_eV": -6.4, "upper_mark_eV": -0.4}, "Au 5d": {"electrons_per_atom": 9.6, "centre_eV": -5.29, "lower_mark_eV": -6.3, "upper_mark_eV": -4.1}}, "states_at_the_fermi_level_per_eV_per_atom": 0.58, "mean_states_per_eV_per_atom_in_ranges_from_the_fermi_level": {"−1.5 to 0 eV": 0.53, "−0.3 to 0 eV": 0.5, "0 to 0.3 eV": 0.78, "0 to 1.5 eV": 0.67}, "shares_at_the_fermi_level_percent": {"Hf 5d": 37, "Ca 3d": 21, "Au 5d": 8, "the rest": 33}, "states_at_the_fermi_level_per_eV_per_atom_of_its_element": {"Ca 3d": 0.5, "Hf 5d": 0.87, "Au 5d": 0.093}}, "structure": {"cell": {"a": 3.462, "c": 7.212}, "sites": [["Ca", "1a", 0, 0, 0], ["Hf", "1b", 0, 0, 0.5], ["Au", "2h", 0.5, 0.5, 0.2924]], "relaxed_in": "r²SCAN", "starting_structure": "a calculated one from the Alexandria database"}, "ground_state": {"method": "r²SCAN", "program": "our DFT code", "energy_above_hull_meV_per_atom": 89, "magnetic_order": "none"}, "notes_on_the_results": {"notes": ["Within 1.5 eV of the Fermi level the density of states, per eV and atom and averaged over about 0.1 eV, is highest (0.87) at +0.25 eV. Within 1.5 eV of the Fermi level it is lowest (0.43) at the lower end of that range."]}, "run_times": {"this_property": ["Our DFT code, r²SCAN single point with density of states, 2 runs (4 atoms, 500 k-points, 3,249-point k-mesh for the density of states): 22 to 34 s each on 4 vCPUs.", "Of these, the runs added for the analysis of the shells (methods run: r²SCAN) used 88 vCPU-seconds.", "Of these, the runs added for the analysis of the Fermi level (methods run: r²SCAN) used 2.3 vCPU-minutes.", "A calculation may also rest on runs that weren't added for it."]}}